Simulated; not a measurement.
{"formula": "Nb2Rh3Pd3", "space_group": "Pmmm", "property": "optical response and colour of a metal", "method": {"name": "r²SCAN", "program": "dft", "known_error": "In our tests on 21 metals, its reflectance near 633 nm missed the measured one by 4 percentage points in the median, but by 19 to 28 in copper, TiN and AuAl₂, and in an earlier test by 38 in VN."}, "notes": ["The spectrum is that of independent particles, without local fields or spin–orbit coupling. The free electrons' damping isn't calculated, but taken as 0.1 eV. The transitions between bands are smeared by 0.1 eV, and their lifetimes, which would smooth peaks and dips, are left out.", "A reflectance is a flat surface's at normal incidence, and the colour is that of its mirror reflection in daylight. They and ε are means over polarisations. The film is free-standing and has that mean ε, and the sunlight is AM1.5G. The sphere is far smaller than the wavelength, and a value for a range is a mean over photon energy.", "The lowest plasmon is taken as the first energy at which ε₁ rises through zero with an ε₂ under 2, or under 5 if that zero is sharp. The strongest peak of energy loss can lie far higher. Over 8 eV ε₁ often grazes zero, so the plasmon can be many eV wide, and another zero could have counted. Its energy hasn't been tested against measurement."], "structure": {"cell": {"a": 3.912, "b": 3.971, "c": 7.65}, "sites": [["Nb", "2q", 0, 0, 0.2441], ["Rh", "1b", 0.5, 0, 0], ["Rh", "1d", 0.5, 0, 0.5], ["Rh", "1e", 0, 0.5, 0], ["Pd", "1g", 0, 0.5, 0.5], ["Pd", "2t", 0.5, 0.5, 0.2488]], "relaxed_in": "r²SCAN", "starting_structure": "a calculated one from the Alexandria database"}, "values": {"unscreened_plasma_energy_of_free_electrons_eV": 3.69, "least_unscreened_plasma_energy_over_polarisations_eV": 3.38, "polarisation_of_plasmon_and_onset": "along b", "lowest_plasmon_eV": 9.2, "interband_onset_eV": null, "reflectance_percent": {"450 nm": 65, "550 nm": 63, "633 nm": 64, "650 nm": 64}, "permittivity_at_633_nm": {"ε1": 7.8, "ε2": 44}, "interband_ε2": {"0.5 eV": 26, "0.75 eV": 30, "1 eV": 39, "1.25 eV": 40, "1.5 eV": 50, "2 eV": 43, "3 eV": 33, "5 eV": 7.5}, "colour_CIELAB": {"L*": 84, "a*": 0, "b*": -1, "C*": 1}, "sunlight_absorbed_by_an_opaque_piece_percent": 37, "daylight_through_a_10_nm_film_percent": 9, "width_of_hyperbolic_range_eV": 0.0, "absorption_of_a_small_sphere_in_water_um2_per_um3": {"400 to 700 nm": 6.6, "700 to 1350 nm": 2.2}, "mean_interband_ε2_from_800_to_2500_nm": 37}, "ground_state": {"method": "r²SCAN", "program": "dft", "energy_above_hull_meV_per_atom": 39, "magnetic_order": "none"}, "notes_on_the_results": {"notes": ["The free electrons' plasma energy is 3.69 eV (3.7 along a, 4.0 along b and 3.4 along c). The plasmon is given for light polarised along b, where the crystal conducts best. That polarisation's ε₁ first rises through zero at 0.56 eV, but with an ε₂ of 39 that is too damped to count as a plasmon. The lowest zero that is sharp, or has little loss, is the plasmon at 9.20 eV.", "Up to 8 eV, the mean ε₂ of the transitions between bands has a local peak of 55 at 1.6 eV. For light polarised along b, the ε₂ of the transitions between bands is already over 1 at 0.3 eV, the lowest energy that is looked at, so no onset is given. A clear window, in which it stays under 1 just above the plasmon, is looked for only where the plasmon lies under 5 eV.", "The absorption of a small sphere of it in water has no strong, clear peak between 0.5 and 5 eV, but rises to 52 μm² per μm³ by 5 eV. The sphere's plasmon needs ε₁ near −3.5 and a small ε₂.", "From 2.34 eV to 2.76 eV, ε₁ is negative for one polarisation and positive for another. But to count as hyperbolic it has to be larger in size than ε₂ in both, and no such range is 0.05 eV wide. Within that stretch it comes nearest at 2.52 eV, where ε is −4.7 + 39i along a, 4.1 + 35i along b and −4.4 + 43i along c."]}, "run_times": {"this_property": ["r²SCAN single point with independent-particle optics (8 atoms, 486 k-points, 143 bands, k·p interpolation between the k-points): 2.9 min on 4 vCPUs (AMD EPYC)."]}}